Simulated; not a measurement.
{"formula": "AuPuO5", "space_group": "P-1", "property": "relaxed structure and formation energy", "method": {"name": "r²SCAN", "program": "dft", "known_error": "On compounds of Pa to Cm in our tests, with or without rVV10, it missed over 50 measured formation enthalpies by 0.07 to 0.08 eV per atom and 147 volumes by 2.2% on average."}, "notes": ["A learned potential took the relaxation's first steps, and DFT finished it. No distortion of lower symmetry was looked for, except any that an order of spins or orbitals brings, so the crystal may be unstable against one.", "The values with spin–orbit coupling rest on a further run, with no atom moved and the spins started along c. All the others leave it out. With Pa to Cm we haven't tested the coupling's effect on the formation energy against measurement, and it can differ much between functionals and between programs.", "The hull is built from a list of measured and predicted phases of these elements, in the same method. Most of those were relaxed by a learned potential and then loosely by DFT, which in a few left the potential's cell as it was.", "In our tests the cohesive energies of 22 transition metals missed by 0.4 eV per atom on average, and a compound carries its elements' errors in proportion.", "In our tests the cohesive energies of Th to Cm missed by up to 1 eV per atom.", "The density takes Pu's mass number as 244.", "A label such as O1 counts that element's sites, in the structure's order.", "The formation energy is relative to fcc Au, distorted δ-Pu (not its usual form, antiferromagnetic in r²SCAN, unlike the real metal) and O₂ molecules.", "Our list of phases has no other structure of this formula, so none was compared.", "A partly filled 5f shell has several states in r²SCAN, and a calculation can end in one that is up to 0.1 eV per atom above the lowest, with another gap and another ranking of the magnetic orders.", "The moments on plutonium are the spins alone, without the orbital moment, which opposes the spin and is usually as large or larger. The real moments on plutonium, and their order, may be quite different, or they may vanish.", "Plutonium has no stable isotope, so this crystal is radioactive.", "Its gap is called direct or indirect in the zone of the magnetic cell, which is twice as large as the crystal's primitive cell and folds its bands. r²SCAN puts the filled 5f levels of plutonium too high and the empty ones too low, so the real gap may be much wider than r²SCAN's, as it was by 1.5 to 2 eV in our tests of three dioxides.", "r²SCAN can choose the wrong magnetic order, or give one to a crystal that really has none."], "values": {"formation_energy_eV_per_atom": -1.408, "energy_above_hull_meV_per_atom": 184, "cohesive_energy_eV_per_atom": 4.39, "band_gap_eV": 0.47, "gap_is_direct": false, "least_direct_gap_eV": 0.62, "density_g_per_cm3": 8.44, "volume_Å3_per_atom": 14.64, "magnetic_order": "antiferromagnetic", "kind_of_order_is_decided_in_this_method": true, "net_moment_μB_per_formula_unit": 0.0, "formation_energy_with_spin_orbit_eV_per_atom": -1.513, "band_gap_with_spin_orbit_eV": 0.51, "dimensions_of_bonding": 3, "is_polar": false, "nearest_neighbours_Å": {"Au–O": 1.96, "Pu–O": 1.96}, "neighbours": {"Au": "4 O (2 at 1.96 and 2 at 1.97 Å) [AuO₄ square]", "Pu": "6 O (2 at 1.96, 2 at 1.98 and 2 at 2.05 Å) [PuO₆ octahedron]", "O1": "2 Pu at 2.05 Å (180° apart)", "O2": "1 Au at 1.96 Å and 1 Pu at 1.96 Å", "O3": "1 Au at 1.97 Å and 1 Pu at 1.98 Å"}, "shortest_distances_of_other_pairs_Å": {"Au–Pu": 3.65}, "lowest_mixture_of_other_formulas": [{"formula": "PuO2", "space_group": "Fm-3m", "share_of_atoms": 0.429, "formation_energy_eV_per_atom": -3.581, "structure_is_from": "the Materials Project"}, {"formula": "Au2O3", "space_group": "Fdd2", "share_of_atoms": 0.357, "formation_energy_eV_per_atom": -0.144, "structure_is_from": "the Materials Project"}, {"formula": "O2", "space_group": "C2/m", "share_of_atoms": 0.214, "formation_energy_eV_per_atom": -0.028, "structure_is_from": "the Materials Project"}], "energy_above_that_mixture_meV_per_atom": 184}, "structure": {"cell": {"a": 4.105, "b": 5.002, "c": 5.381, "alpha": 90.87, "beta": 95.98, "gamma": 110.93}, "sites": [["Au", "1a", 0, 0, 0], ["Pu", "1g", 0, 0.5, 0.5], ["O", "1h", 0.5, 0.5, 0.5], ["O", "2i", 0.1238, 0.8518, 0.3168], ["O", "2i", 0.1555, 0.728, 0.8223]], "relaxed_in": "r²SCAN", "before_relaxation": {"source": "a calculated one from the Alexandria database", "space_group": "P-1", "cell": {"a": 4.143, "b": 5.224, "c": 5.474, "alpha": 90.72, "beta": 94.91, "gamma": 107.22}, "sites": [["Au", "1a", 0, 0, 0], ["Pu", "1g", 0, 0.5, 0.5], ["O", "1h", 0.5, 0.5, 0.5], ["O", "2i", 0.0952, 0.83, 0.3107], ["O", "2i", 0.1275, 0.7193, 0.8126]]}}, "notes_on_the_results": {"notes": ["Through its 4 O, Au shares corners with 4 Pu. Through its 6 O, Pu shares corners with 4 Au and 2 Pu (Pu–O–Pu 180°).", "Spin–orbit coupling changes the gap by at most a third, and on average narrows the direct gaps by under a third of the least one, so the bands are taken not to be inverted by it."]}, "run_times": {"relaxation_and_ground_state": ["The learned potential PET-OMat, first guess at the structure, which DFT may not use (7 atoms): 8 s on 4 vCPUs (AMD EPYC).", "r²SCAN single point, 6 runs (7 atoms): from 34 s (90 k-points, spin-polarised) to 54 s (192 k-points, spin-polarised, light settings) on 4 vCPUs (Intel Xeon), summing to 4.9 min.", "r²SCAN single point, 30 runs (spin-polarised): from 13 s (14 atoms, 90 k-points, light settings) to 1.7 min (14 atoms, 126 k-points, light settings) on 16 vCPUs (Intel Xeon), summing to 18 min.", "r²SCAN relaxation, 4 runs (spin-polarised): from 29 s (14 atoms, 96 k-points, 2 steps) to 3.0 min (14 atoms, 90 k-points, 8 steps) on 16 vCPUs, summing to 5.6 min.", "r²SCAN single point with band energies, 3 runs (14 atoms, spin-polarised): from 23 s (72 k-points, bands at 11 k-points) to 86 s (200 k-points, bands at 320 k-points) on 16 vCPUs (Intel Xeon), summing to 2.4 min.", "r²SCAN+SOC single point with band energies, 2 runs (14 atoms, 72 k-points): 5.1 min (bands at 11 k-points) and 11 min (with a search for the band edges over many further k-points) on 16 vCPUs (Intel Xeon).", "Together these used 12 vCPU-hours."]}}